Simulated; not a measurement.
{"formula": "Ca3RhC4", "space_group": "C2/m", "property": "electric field gradients and quadrupole couplings", "method": {"name": "r²SCAN", "program": "dft", "known_error": "In our tests on 74 crystals, 83 quadrupole couplings of various elements lay typically 10% from the measured ones, and within 25% four times in five, though small ones can be far off."}, "notes": ["The gradients are for atoms at rest. Vzz is the tensor's principal value of largest size. A coupling is the size of eQVzz/h, for the isotope's tabulated quadrupole moment Q (Stone, IAEA, INDC(NDS)-0833, 2021). A site's number counts its element's sites in the structure's order."], "caution": "Some of these results are doubtful; see the notes after them.", "values": {"sites": {"Ca1": {"Vzz_1e21_V_per_m2": 5.43, "asymmetry": 0.78, "Vzz_axis": "along a", "isotope": "43Ca", "quadrupole_coupling_size_MHz": 5.35, "highest_NQR_line_MHz": 1.07}, "Ca2": {"Vzz_1e21_V_per_m2": -3.52, "asymmetry": 0.51, "Vzz_axis": "at 22° to its shortest bond (to C)", "isotope": "43Ca", "quadrupole_coupling_size_MHz": 3.47, "highest_NQR_line_MHz": 0.725}, "Rh": {"Vzz_1e21_V_per_m2": -19.1, "asymmetry": 0.28}, "C1": {"Vzz_1e21_V_per_m2": -5.0, "asymmetry": 0.15}, "C2": {"Vzz_1e21_V_per_m2": -4.98, "asymmetry": 0.03}}}, "structure": {"cell": {"a": 15.53, "b": 3.637, "c": 4.693, "beta": 104.33}, "sites": [["Ca", "2a", 0, 0, 0], ["Ca", "4i", 0.1696, 0, 0.7112], ["Rh", "2d", 0, 0.5, 0.5], ["C", "4i", 0.3386, 0, 0.8289], ["C", "4i", 0.3984, 0, 0.6806]], "relaxed_in": "r²SCAN", "starting_structure": "a calculated one from the Alexandria database"}, "ground_state": {"method": "r²SCAN", "program": "dft", "energy_above_hull_meV_per_atom": 36, "magnetic_order": "none"}, "notes_on_the_results": {"notes": ["At Rh, C1 and C2, a coarser mesh of k-points may change the gradient by up to a quarter, or by 0.04 × 10²¹ V/m² where it is small.", "The remaining notes are on the crystal's structure and ground state.", "Started from a learned potential's guess instead, DFT relaxes the crystal into another form, with space group C2/m and 16.04 Å³ per atom, which is 13 meV per atom lower.", "Another structure of this formula, one from OQMD in space group C2/m too, with much the same sites, lies 13 meV per atom below the crystal."]}, "run_times": {"this_property": ["r²SCAN single point with electric field gradients, 2 runs (8 atoms): 11 s (1,568 k-points) and 23 s (3,240 k-points) on 16 vCPUs (AMD EPYC)."]}}